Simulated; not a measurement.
{"formula": "Li2CeHgSe4", "space_group": "P2/m", "property": "band gap", "method": {"name": "HSE06, without phonons or spin–orbit coupling, but for the values that name the coupling", "program": "dft", "known_error": "In our three tests on gaps that end in an empty f level, HSE06 without spin–orbit coupling lay 0 to 1.1 eV above the measured optical gap."}, "notes": ["The change that spin–orbit coupling makes to the gap is from HSE06 made self-consistent with it.", "Coordinates of k are in the reciprocal axes of the conventional cell.", "The remaining notes are on the crystal's structure and ground state.", "r²SCAN leaves the 4f electron of trivalent Ce at the Fermi level, which can make an insulator a metal. A partly filled 4f shell has several states in r²SCAN, and a calculation can end in one that is up to 0.1 eV per atom above the lowest."], "caution": "The crystal's structure or ground state is in some doubt; see the notes after the results.", "values": {"band_gap_eV": 0.95, "gap_type": "indirect, but nearly direct", "valence_top_at": "zone-boundary point k = (0, 0.5, 0)", "conduction_bottom_at": "zone-boundary point k = (0, 0.5, 0.5)", "least_direct_gap_eV": 0.97, "least_direct_gap_at": "zone-boundary point k = (0, 0.5, 0)", "band_gap_with_spin_orbit_eV": 0.86, "gap_type_with_spin_orbit": "direct, or nearly so", "least_direct_gap_with_spin_orbit_eV": 0.86}, "structure": {"cell": {"a": 6.965, "b": 4.094, "c": 6.985, "beta": 111.07}, "sites": [["Li", "1a", 0, 0, 0], ["Li", "1e", 0.5, 0.5, 0], ["Ce", "1f", 0, 0.5, 0.5], ["Hg", "1g", 0.5, 0, 0.5], ["Se", "2m", 0.234, 0, 0.7702], ["Se", "2n", 0.2579, 0.5, 0.2585]], "relaxed_in": "r²SCAN", "starting_structure": "a calculated one from the Alexandria database"}, "ground_state": {"method": "r²SCAN", "program": "dft", "energy_above_hull_meV_per_atom": 85, "band_gap_eV": 0.38, "band_gap_with_spin_orbit_eV": 0.26, "magnetic_order": "none"}, "notes_on_the_results": {"notes": ["The coupling changes the ground state's gap by at most a third, and on average narrows its direct gaps by under a third of the least one, so the bands are taken not to be inverted by it.", "The remaining notes are on the crystal's structure and ground state.", "Its Ce comes out tetravalent, with no moment, which is doubtful in a compound without N, O, F or Cl: in our tests Ce was trivalent in all 30 such compounds that had a gap and a measured structure, though most of their formulas ask for that. So the real crystal, if it exists, may have moments on Ce, and then a narrower gap or none, whatever the method's usual error."]}, "run_times": {"this_property": ["HSE06 single point with band energies, 2 runs (8 atoms): 1.8 min (54 k-points, bands at 8 k-points) and 2.1 min (80 k-points, bands at 6 k-points) on 16 vCPUs (Intel Xeon).", "HSE06 single point, 2 runs (8 atoms): 34 s (54 k-points) and 67 s (80 k-points) on 16 vCPUs (Intel Xeon).", "HSE06+SOC single point with band energies, 2 runs (8 atoms, 54 k-points): 8.3 min (bands at 2 k-points) and 12 min (bands at 5 k-points) on 16 vCPUs.", "Together these used 6.8 vCPU-hours."]}}